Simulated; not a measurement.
{"formula": "Li2HgAlF8", "space_group": "Cmmm", "property": "Bader charges", "method": {"name": "r²SCAN, with Bader's analysis of the density", "program": "our DFT code", "known_error": "In our tests on over 100 crystals, our DFT code's and VASP's mean charges of an element differed by 0.01 e in the median, and by about 0.3 e at most, in perchlorates, where our DFT code's match a calculation with all the electrons."}, "notes": ["Sites are numbered by element in the order of the structure's list, and are given only where an element's atoms differ by 0.05 e or more.", "A Bader charge is not an oxidation state: in a salt it's usually smaller, and in an alloy it also counts how the atoms share the space.", "Our own script averages the atoms' charges, and gives any maximum of the density on a bond between two like atoms of a non-metal or metalloid to those atoms.", "The values leave out spin–orbit coupling.", "The remaining notes are on the crystal's structure and ground state.", "r²SCAN can choose the wrong magnetic order, or give one to a crystal that really has none."], "caution": "The crystal's structure or ground state is in some doubt; see the notes after the results.", "values": {"mean_charges_e": {"Li": 0.93, "Hg": 1.62, "Al": 2.64, "F": -0.76}, "charges_of_unlike_sites_e": {"F1": -0.6, "F2": -0.88, "F3": -0.79}, "mean_basin_volumes_Å3": {"Li": 3.0, "Hg": 15.9, "Al": 3.0, "F": 13.5}}, "structure": {"cell": {"a": 6.368, "b": 6.497, "c": 6.444}, "sites": [["Li", "4k", 0, 0, 0.2884], ["Hg", "2b", 0.5, 0, 0], ["Al", "2c", 0.5, 0, 0.5], ["F", "4g", 0.1827, 0, 0], ["F", "4h", 0.2204, 0, 0.5], ["F", "8n", 0, 0.306, 0.2929]], "relaxed_in": "r²SCAN", "starting_structure": "a calculated one from the Alexandria database"}, "ground_state": {"method": "r²SCAN", "program": "our DFT code", "energy_above_hull_meV_per_atom": 29, "magnetic_order": "antiferromagnetic"}, "notes_on_the_results": {"notes": ["The remaining notes are on the crystal's structure and ground state.", "Where a spin is spread over several atoms, as here, the gap in r²SCAN was typically about half of HSE06's in our tests."]}, "run_times": {"this_property": ["Our DFT code, r²SCAN single point with Bader charges (24 atoms, 128 k-points, spin-polarised): 17 s on 16 vCPUs (AMD EPYC)."]}}